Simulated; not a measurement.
{"formula": "Ir2CuZn3", "space_group": "Cmmm", "property": "relaxed structure and formation energy", "method": {"name": "r²SCAN", "program": "our DFT code", "known_error": "On alloys and other crystals with few anions or none in our tests, it missed measured formation enthalpies by 0.05 eV per atom and volumes by 1.5% on average. Its competing phases and elements may have used any of our builds. Put on one zero, their energies agreed within 0.13 meV per atom in nine of ten, but about one magnetic run in fifty ended in another state."}, "notes": ["A learned potential took the relaxation's first steps, and DFT finished it. No distortion of lower symmetry was looked for, except any that an order of spins or orbitals brings, so the crystal may be unstable against one.", "The values with spin–orbit coupling rest on a further run, with no atom moved. All the others leave it out. In our tests on six compounds, our DFT code and VASP differed by 0.01 eV per atom on average in the coupling's effect on the formation energy.", "The hull is built from a list of measured and predicted phases of these elements, in the same method. Most of those were relaxed by a learned potential and then loosely by DFT, which in a few left the potential's cell as it was.", "In our tests the cohesive energies of 22 transition metals missed by 0.4 eV per atom on average, and a compound carries its elements' errors in proportion.", "The states at the Fermi level are averaged over about 0.1 eV.", "A label such as Zn1 counts that element's sites, in the structure's order.", "The formation energy is relative to fcc Ir, fcc Cu and hcp Zn.", "Our list of phases has no other structure of this formula, so none was compared."], "structure": {"cell": {"a": 4.124, "b": 12.438, "c": 3.1}, "sites": [["Ir", "4i", 0, 0.3398, 0], ["Cu", "2a", 0, 0, 0], ["Zn", "2c", 0.5, 0, 0.5], ["Zn", "4j", 0, 0.1682, 0.5]], "relaxed_in": "r²SCAN", "before_relaxation": {"source": "a calculated one from the Alexandria database", "space_group": "Cmmm", "cell": {"a": 4.185, "b": 12.648, "c": 3.123}, "sites": [["Ir", "4i", 0, 0.3396, 0], ["Cu", "2a", 0, 0, 0], ["Zn", "2c", 0.5, 0, 0.5], ["Zn", "4j", 0, 0.1685, 0.5]]}}, "values": {"formation_energy_eV_per_atom": -0.222, "energy_above_hull_meV_per_atom": 12, "cohesive_energy_eV_per_atom": 3.98, "band_gap_eV": 0.0, "states_at_fermi_level_per_eV_per_atom": 0.16, "unenhanced_sommerfeld_coefficient_mJ_per_K2_per_mol_of_atoms": 0.37, "density_g_per_cm3": 13.45, "volume_Å3_per_atom": 13.25, "magnetic_order": "none", "formation_energy_with_spin_orbit_eV_per_atom": -0.207, "band_gap_with_spin_orbit_eV": 0.0, "states_at_fermi_level_with_spin_orbit_per_eV_per_atom": 0.16, "dimensions_of_bonding": 3, "is_polar": false, "nearest_neighbours_Å": {"Ir–Zn": 2.52, "Cu–Zn": 2.58}, "neighbours": {"Ir": "8 Zn (2 at 2.52, 4 at 2.58 and 2 at 2.64 Å), 2 Cu at 2.87 Å and 4 Ir (2 at 3.04 and 2 at 3.10 Å)", "Cu": "8 Zn (4 at 2.58 and 4 at 2.60 Å) and 4 Ir at 2.87 Å", "Zn1": "4 Ir at 2.52 Å, 4 Cu at 2.58 Å and 4 Zn at 2.94 Å", "Zn2": "6 Ir (4 at 2.58 and 2 at 2.64 Å), 2 Cu at 2.60 Å and 4 Zn (2 at 2.90 and 2 at 2.94 Å)"}, "shortest_distances_of_other_pairs_Å": {"Cu–Cu": 3.1}, "lowest_mixture_of_other_formulas": [{"formula": "IrCuZn2", "space_group": "P4/mmm", "share_of_atoms": 0.667, "formation_energy_eV_per_atom": -0.231, "structure_is_from": "Alexandria"}, {"formula": "IrZn", "space_group": "C2/m", "share_of_atoms": 0.333, "formation_energy_eV_per_atom": -0.24, "structure_is_from": "OQMD"}], "energy_above_that_mixture_meV_per_atom": 12}, "notes_on_the_results": {"notes": ["No lower state came from starting with parallel spins."]}, "run_times": {"relaxation_and_ground_state": ["The learned potential PET-MAD, first guess at the structure, which DFT may not use (6 atoms): 13 s on 4 vCPUs (AMD EPYC).", "Our DFT code, r²SCAN single point, 5 runs (6 atoms): from 8 s (120 k-points, spin-polarised) to 17 s (1,080 k-points) on 4 vCPUs (AMD EPYC), summing to 58 s.", "Our DFT code, r²SCAN relaxation (6 atoms, 432 k-points, 5 steps): 16 s on 4 vCPUs (AMD EPYC).", "Our DFT code, r²SCAN single point with band energies (6 atoms, 560 k-points, bands at 412 k-points): 7 s on 16 vCPUs (AMD EPYC).", "Our DFT code, r²SCAN single point with density of states (6 atoms, 256 k-points, 2,048-point k-mesh for the density of states): 17 s on 4 vCPUs (AMD EPYC).", "Our DFT code, r²SCAN+SOC single point with density of states (6 atoms, 256 k-points, 2,048-point k-mesh for the density of states): 19 s on 16 vCPUs (AMD EPYC).", "Together these used 14 vCPU-minutes."]}}